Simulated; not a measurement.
{"formula": "Ag7Au3Sn", "space_group": "P3m1", "property": "plasma frequency and Fermi velocity", "method": {"name": "r²SCAN", "program": "The DFT code and BoltzTraP2 26.3.1", "known_error": "In our tests on 28 metals, its plasma frequencies missed the measured ones by 13% in the median and were mostly too high, most of all in the magnets Fe and FeSn, at 1.7 and 2.6 times the measured."}, "notes": ["BoltzTraP2 interpolated the bands from 884 irreducible k-points. The sums over the Fermi surface are at 300 K, without spin–orbit coupling. The plasma frequency is Drude's, unscreened. All electrons are taken to have one mean free path λ, which isn't calculated. Correlations that make electrons heavier are left out."], "values": {"plasma_frequency_eV": 5.28, "rms_fermi_velocity_1e5_m_per_s": 8.64, "resistivity_times_mean_free_path_1e-16_ohm_m2": 16.3, "lowest_plasma_frequency_eV": 4.92, "highest_plasma_frequency_eV": 5.94, "resistivity_times_mean_free_path_along_best_axis_1e-16_ohm_m2": 13.1, "resistivity_times_mean_free_path_along_worst_axis_1e-16_ohm_m2": 18.6}, "structure": {"cell": {"a": 5.804, "c": 7.092}, "sites": [["Ag", "1a", 0, 0, 0], ["Ag", "3d", 0.5032, 0.4968, 0.0039], ["Ag", "3d", 0.8317, 0.1683, 0.6641], ["Au", "3d", 0.1649, 0.8351, 0.3283], ["Sn", "1b", "1/3", "2/3", 0.6554]], "relaxed_in": "r²SCAN", "starting_structure": "a calculated one from the Alexandria database"}, "ground_state": {"method": "r²SCAN", "program": "dft", "energy_above_hull_meV_per_atom": 99, "magnetic_order": "none"}, "notes_on_the_results": {"notes": ["The plasma frequency is 4.92 eV in the ab plane and 5.94 along c, with a root mean square of 5.28. On their own k-mesh, these sums have 0.27 states per eV and atom at the Fermi level.", "The resistivity times λ is 18.6 × 10⁻¹⁶ Ω m² in the ab plane and 13.1 along c, with a harmonic mean of 16.3."]}, "run_times": {"this_property": ["r²SCAN single point with band energies (11 atoms, 288 k-points, bands at 55 k-points): 62 s on 4 vCPUs (Intel Xeon).", "r²SCAN single point with band energies, 6 runs (11 atoms, 288 k-points): from 25 s (bands at 131 k-points) to 90 s (bands at 884 k-points) on 16 vCPUs (Intel Xeon), summing to 5.7 min.", "BoltzTraP2, band interpolation and Boltzmann transport, 4 runs (11 atoms, 3 bands): from 5 s (55 irreducible k-points) to 12 s (884 irreducible k-points) on 4 vCPUs (AMD EPYC), summing to 31 s.", "Together these used 98 vCPU-minutes."]}}